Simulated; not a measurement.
{"formula": "PuPd5", "space_group": "Cmmm", "property": "relaxed structure and formation energy", "method": {"name": "r²SCAN", "program": "dft", "known_error": "On compounds of Pa to Cm in our tests, with or without rVV10, it missed over 50 measured formation enthalpies by 0.07 to 0.08 eV per atom and 147 volumes by 2.2% on average."}, "notes": ["A learned potential took the relaxation's first steps, and DFT finished it. No distortion of lower symmetry was looked for, except any that an order of spins or orbitals brings, so the crystal may be unstable against one.", "The values with spin–orbit coupling rest on a further run, with no atom moved and the spins started along c. All the others leave it out. With Pa to Cm we haven't tested the coupling's effect on the formation energy against measurement, and it can differ much between functionals and between programs.", "The hull is built from a list of measured and predicted phases of these elements, in the same method. Most of those were relaxed by a learned potential and then loosely by DFT, which in a few left the potential's cell as it was.", "In our tests the cohesive energies of 22 transition metals missed by 0.4 eV per atom on average, and a compound carries its elements' errors in proportion.", "In our tests the cohesive energies of Th to Cm missed by up to 1 eV per atom.", "The density takes Pu's mass number as 244.", "The states at the Fermi level are averaged over about 0.1 eV.", "A label such as Pd1 counts that element's sites, in the structure's order.", "A partly filled 5f shell has several states in r²SCAN, and a calculation can end in one that is up to 0.1 eV per atom above the lowest, with another gap and another ranking of the magnetic orders. In our tests, r²SCAN's volumes for metals with moments on plutonium ran from 6% too small to 10% too large.", "The moments on plutonium are the spins alone, without the orbital moment, which opposes the spin and is usually as large or larger. The real moments on plutonium, and their order, may be quite different, and in many such metals they vanish. With five 5f electrons plutonium's real moment is about 1 μB at most, and with six it is zero, so a larger spin here doesn't mean a larger real moment.", "Plutonium has no stable isotope, so this crystal is radioactive.", "DFT can miss strong correlation in the 5f bands of plutonium, so the real states at the Fermi level may be quite different.", "r²SCAN can give a metal moments that are too large, or that the real one lacks, and can choose the wrong order."], "caution": "Some of these results are doubtful; see the notes after them.", "values": {"formation_energy_eV_per_atom": -0.524, "energy_above_hull_meV_per_atom": 0, "cohesive_energy_eV_per_atom": 4.48, "band_gap_eV": 0.0, "states_at_fermi_level_per_eV_per_atom": 0.63, "unenhanced_sommerfeld_coefficient_mJ_per_K2_per_mol_of_atoms": 1.48, "density_g_per_cm3": 12.92, "volume_Å3_per_atom": 16.63, "magnetic_order": "ferromagnetic", "kind_of_order_is_decided_in_this_method": false, "net_moment_μB_per_formula_unit": 4.28, "formation_energy_with_spin_orbit_eV_per_atom": -0.548, "band_gap_with_spin_orbit_eV": 0.0, "states_at_fermi_level_with_spin_orbit_per_eV_per_atom": 0.42, "dimensions_of_bonding": 3, "is_polar": false, "nearest_neighbours_Å": {"Pd–Pd": 2.81, "Pu–Pd": 2.86}, "neighbours": {"Pu": "12 Pd (8 at 2.86 and 4 at 2.91 Å) [cuboctahedron]", "Pd1": "8 Pd (4 at 2.85 and 4 at 2.87 Å) and 4 Pu at 2.91 Å [cuboctahedron]", "Pd2": "10 Pd at 2.81 to 2.91 Å and 2 Pu at 2.86 Å [cuboctahedron]", "Pd3": "10 Pd at 2.81 to 2.91 Å and 2 Pu at 2.86 Å [cuboctahedron]"}, "lowest_mixture_of_other_formulas": [{"formula": "PuPd8", "space_group": "I4/mmm", "share_of_atoms": 0.6, "formation_energy_eV_per_atom": -0.375, "structure_is_from": "Alexandria"}, {"formula": "PuPd3", "space_group": "Pm-3m", "share_of_atoms": 0.4, "formation_energy_eV_per_atom": -0.711}], "energy_above_that_mixture_meV_per_atom": -15}, "structure": {"cell": {"a": 4.127, "b": 11.792, "c": 4.1}, "sites": [["Pu", "2a", 0, 0, 0], ["Pd", "2c", 0.5, 0, 0.5], ["Pd", "4i", 0, 0.332, 0], ["Pd", "4j", 0, 0.1688, 0.5]], "relaxed_in": "r²SCAN", "before_relaxation": {"source": "a calculated one from the Alexandria database", "space_group": "Cmmm", "cell": {"a": 4.161, "b": 11.892, "c": 4.121}, "sites": [["Pu", "2a", 0, 0, 0], ["Pd", "2c", 0.5, 0, 0.5], ["Pd", "4i", 0, 0.3324, 0], ["Pd", "4j", 0, 0.1689, 0.5]]}}, "notes_on_the_results": {"notes": ["The formation energy is relative to distorted δ-Pu (not its usual form, antiferromagnetic in r²SCAN, unlike the real metal) and fcc Pd (ferromagnetic in r²SCAN, unlike the real metal; the moments lower that metal by about 10 meV per Pd atom).", "Learned potentials relaxed some other structures of this formula and put them higher, and DFT didn't calculate them. The nearest are in space groups F-43m and P6/mmm, and are estimated to lie about 85 and 110 meV per atom higher.", "The relaxed crystal is itself among the listed phases, one from Alexandria.", "Spin–orbit coupling's change in the states at the Fermi level is so large that it may come from a sharp peak in the density of states, and is then unreliable.", "Its orders lie further apart than couplings of spins could put them, mostly by their fillings of the 5f orbitals, so the order is in doubt."]}, "run_times": {"relaxation_and_ground_state": ["The learned potential PET-OMat, first guess at the structure, which DFT may not use (6 atoms): 9 s on 4 vCPUs (AMD EPYC).", "r²SCAN single point, 12 runs (spin-polarised): from 20 s (6 atoms, 120 k-points) to 4.4 min (12 atoms, 432 k-points) on 4 vCPUs, summing to 19 min.", "r²SCAN single point, 2 runs (spin-polarised, light settings): 9 s (12 atoms, 270 k-points) and 75 s (24 atoms, 120 k-points) on one H100 GPU.", "r²SCAN single point, 3 runs (spin-polarised): from 1.9 min (24 atoms, 160 k-points, light settings) to 5.5 min (12 atoms, 432 k-points) on 16 vCPUs (AMD EPYC), summing to 9.4 min.", "r²SCAN relaxation, 4 runs (spin-polarised): from 3.5 min (12 atoms, 240 k-points, 4 steps) to 9.4 min (12 atoms, 432 k-points, 5 steps) on 4 vCPUs, summing to 22 min.", "r²SCAN relaxation (12 atoms, 240 k-points, spin-polarised, 4 steps): 2.3 min on one H100 GPU.", "r²SCAN relaxation (12 atoms, 432 k-points, spin-polarised, 6 steps): 5.2 min on 16 vCPUs (AMD EPYC).", "r²SCAN single point with band energies, 2 runs (6 atoms, 864 k-points, bands at 358 k-points, spin-polarised): 3.8 to 3.9 min each on 4 vCPUs (Intel Xeon).", "r²SCAN single point with density of states (6 atoms, 192 k-points, 1,536-point k-mesh for the density of states, spin-polarised): 94 s on 4 vCPUs (AMD EPYC 9R45).", "r²SCAN+SOC single point with density of states (6 atoms, 192 k-points, 1,536-point k-mesh for the density of states): 72 s on 16 vCPUs (AMD EPYC).", "Together these used 7.5 vCPU-hours and 3.7 min of an H100."]}}